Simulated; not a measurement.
{"molecule": "TaCl(NH2)", "what": "The cross section and rate for the ionisation of amidochlorotantalum by electrons, with its polarisability, in the gas", "formula": "H2ClNTa", "ligands": {"NH2": "amido"}, "about": "Each species is calculated as one molecule in vacuum, in its lowest form found. Molecules are chosen to fill series, and some have never been made.", "series": ["The ions of MCl(NH2), in the gas", "The ions of Ta(NH2)X, in the gas", "The ions of TaClX, in the gas", "The ions of TaClₙ(NH2), in the gas", "The ions of TaCl₂₋ₙ(NH2)ₙ, in the gas"], "method": {"structure": "The lowest form found of the neutral, a doublet, from starts that the learned potential OrbMol-v2 proposed. It was relaxed in ωB97X-D3(BJ), in PySCF.", "cross_section": "The binary-encounter-Bethe (BEB) model of Kim and Rudd (Phys. Rev. A 50, 3954), a formula with no fitted constant, on the binding and kinetic energies of Hartree–Fock orbitals from PySCF 2.15.1. Those are in def2-TZVP. The level with the largest share (90%) of the orbital that ωB97X-D3(BJ)'s ion lacks is moved to ωB97M-V's vertical ionisation energy, as is any that lies above that, and the others keep Hartree–Fock's energies, which are often too deep. The rates depend strongly on those levels, so they're rougher than the peak. It's the total over all the ions that a collision gives, but leaves out excitation followed by autoionisation. Orbitals of like energies are listed together. Atoms beyond Ne have that basis uncontracted, and SBKJC core potentials, after Huo and Kim (Chem. Phys. Lett. 319, 576). Ionisation from those cores is left out.", "on_G₀W₀'s_levels": "The same sum, on ωB97X-D3(BJ)'s orbitals in that basis, with their binding energies from PySCF's G₀W₀ (density-fitted, by analytic continuation), and with no level moved. Each estimates a band of the photoelectron spectrum, without spin–orbit coupling, though beyond about 20 eV a real band often breaks up into satellites. Levels that DFT puts deeper than 40 eV only keep DFT's energies, and are marked so. A level's make-up is Löwdin's, in the free atoms' orbitals. Each spin has levels of its own, which only roughly stand for the ion's multiplets.", "dipole_and_polarisability": "ωB97M-V without its VV10 term, in PySCF, with all electrons in x2c-TZVPPall and diffuse functions. The polarisability is the electronic part alone, from the dipole in small static fields."}, "checks_against_measurements": ["On 1 measured peak cross section of a transition metal's compound, BEB on Hartree–Fock's levels is off by 0.30 Å² (2.0%), but that is too few to judge. BEB on G₀W₀'s levels is off by 9.7%.", "The rates, and the cross sections away from the peak, aren't checked.", "On 23 measured first photoelectron bands of transition metals' compounds (mostly closed shells), G₀W₀ is off by a mean of 0.25 eV (2.6%) and at most 0.7 eV, which passes the limit of 5% that was set beforehand. Their deeper levels aren't checked.", "On 16 measured polarisabilities (of hydrides, halides, three metallocenes and OsO4), ωB97M-V is off by a mean of 0.31 Å³ (3.6%), which passes the limit of 6% that was set beforehand, as do its trends. It had no case like this one, so this counts as unchecked."], "doubts": ["Some of these results are doubtful; see the notes after them."], "vertical_ionisation_energy_eV": {"ωB97M-V": 7.44, "PBE0-D3(BJ)": 7.23, "r²SCAN-D4": 7.25, "B2GP-PLYP-D3(BJ)": 7.24, "CCSD(T)": 7.36}, "Hartree–Fock_orbitals_[binding_eV,kinetic_eV,electrons]": [[7.5, 24.2, 1, "moved to the ionisation energy"], [8.5, 24.3, 1], [8.9, 39.7, 1], [11.5, 36.3, 1], [11.7, 37.5, 1], [12.6, 23.1, 4], [13.5, 29.4, 2], [15.9, 39.3, 2], [18.1, 35.1, 2], [28.8, 16.9, 2], [30.6, 49.6, 2], [47.7, 47.7, 1], [49.3, 46.3, 3], [50.4, 45.7, 2], [88.2, 35.9, 2], [423.2, 601.9, 2]], "BEB_cross_section_Å²": {"8 eV": 0.0873, "10 eV": 0.676, "12 eV": 1.37, "15 eV": 2.94, "20 eV": 5.49, "30 eV": 8.58, "50 eV": 10.7, "70 eV": 11.0, "100 eV": 10.5, "200 eV": 8.18, "500 eV": 4.74, "1000 eV": 2.86}, "its_peak": {"eV": 66, "Å²": 11.1}, "BEB_rate_coefficient_for_Maxwellian_electrons_m³_per_s": {"kT = 2 eV": {"value": 7.8e-16, "with_the_methods'_highest_and_lowest_ionisation_energies": [7.8e-16, 8.5e-16]}, "kT = 3 eV": {"value": 4.5e-15, "with_the_methods'_highest_and_lowest_ionisation_energies": [4.5e-15, 4.7e-15]}, "kT = 5 eV": {"value": 2.2e-14, "with_the_methods'_highest_and_lowest_ionisation_energies": [2.2e-14, 2.3e-14]}, "kT = 10 eV": {"value": 9.3e-14, "with_the_methods'_highest_and_lowest_ionisation_energies": [9.3e-14, 9.5e-14]}}, "on_G₀W₀'s_levels": {"G₀W₀_levels_[binding_eV,kinetic_eV,electrons,make-up]": [[7.0, 21.5, 1, "55% Ta 6s, 41% Ta 5d"], [7.5, 37.2, 1, "89% Ta 5d"], [7.7, 24.7, 1, "47% Ta 5d, 47% Ta 6s"], [10.9, 37.5, 2, "78% N 2p"], [12.0, 24.2, 4, "84% Cl 3p"], [12.7, 30.0, 2, "74% Cl 3p"], [14.7, 39.5, 2, "56% N 2p"], [17.2, 35.9, 2, "64% N 2p, 30% H 1s"], [24.5, 17.1, 2, "88% Cl 3s"], [26.7, 50.3, 2, "59% N 2s, 27% H 1s"], [45.0, 46.7, 3, "99% Ta 5p", "DFT's"], [45.7, 46.4, 3, "98% Ta 5p", "DFT's"], [79.8, 36.5, 2, "98% Ta 5s", "DFT's"], [392.3, 601.4, 2, "100% N 1s", "DFT's"]], "BEB_cross_section_Å²": {"8 eV": 0.282, "10 eV": 1.2, "12 eV": 2.11, "15 eV": 4.08, "20 eV": 6.93, "30 eV": 10.3, "50 eV": 12.4, "70 eV": 12.6, "100 eV": 11.9, "200 eV": 9.12, "500 eV": 5.23, "1000 eV": 3.14}, "its_peak": {"eV": 63, "Å²": 12.7}, "BEB_rate_coefficient_for_Maxwellian_electrons_m³_per_s": {"kT = 2 eV": 1.3e-15, "kT = 3 eV": 6.6e-15, "kT = 5 eV": 3e-14, "kT = 10 eV": 1.2e-13}, "agreement": "Its first level, at 7.02 eV, is 5% below ωB97M-V's vertical ionisation energy without its spin–orbit shift. Its peak is 14% above that on Hartree–Fock's levels, and its rate at kT = 3 eV is 48% above theirs."}, "in_ωB97M-V": {"dipole_moment_D": 2.97, "mean_polarisability_Å³": 12.2}, "atoms_in_ωB97X-D3(BJ)_Å": "Ta 0.000 0.000 0.000; Cl 1.484 -1.559 -0.769; N -1.700 0.339 0.882; H -2.459 -0.212 1.253; H -1.900 1.330 1.035", "notes_on_the_results": {"doubts": ["The methods disagree on the spin of TaCl(NH2): the quartet is lower in PBE0-D3(BJ) and r²SCAN-D4, by up to 0.13 eV. The relaxed TaCl(NH2) is taken as the doublet in every method.", "In ωB97M-V, TaCl(NH2) is a mixture of spins (⟨S²⟩ is 0.95, against 0.75 for a pure doublet), and no energy is corrected for that."]}, "run_times": ["ωB97X-D3(BJ) relaxations of a neutral species, with its vibrations, and its single points in four functionals and with spin–orbit coupling, and its ions at that structure, its Hartree–Fock orbitals and its dipole in small fields, in PySCF (5 atoms): 1,334 s on 4 vCPUs (AMD EPYC).", "ωB97X-D3(BJ) single points of a neutral and its cation, with the neutral's Hartree–Fock orbitals and G0W0 levels, in PySCF (5 atoms): 42 s on 4 vCPUs (Intel Xeon)."]}